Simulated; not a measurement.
{"formula": "NaEuP2O7", "space_group": "P2_1/c", "property": "Bader charges", "method": {"name": "r²SCAN, with Bader's analysis of the density", "program": "our DFT code", "known_error": "In our tests on over 100 crystals, our DFT code's and VASP's mean charges of an element differed by 0.01 e in the median, and by about 0.3 e at most, in perchlorates, where our DFT code's match a calculation with all the electrons."}, "notes": ["Sites are numbered by element in the order of the structure's list, and are given only where an element's atoms differ by 0.05 e or more.", "A Bader charge is not an oxidation state: in a salt it's usually smaller, and in an alloy it also counts how the atoms share the space.", "Our own script averages the atoms' charges, and gives any maximum of the density on a bond between two like atoms of a non-metal or metalloid to those atoms.", "The remaining notes are on the crystal's structure and ground state.", "r²SCAN puts Eu's filled 4f levels too high, which narrows the gap of a compound of divalent Eu or closes it, and its volume can be 5% too small. It also binds trivalent Eu too weakly, by about 0.6 eV for each Eu atom beyond its usual error, in our test against measurement.", "Beside the open 4f shell of trivalent Ce, Eu or Yb, the gap in r²SCAN usually opens at the 4f levels, and was 4 to 8 times too narrow in our tests on five oxides.", "r²SCAN can choose the wrong magnetic order, or give one to a crystal that really has none."], "caution": "The crystal's structure or ground state is in some doubt; see the notes after the results.", "structure": {"cell": {"a": 5.264, "b": 8.414, "c": 13.439, "beta": 111.34}, "sites": [["Na", "4e", 0.1399, 0.1124, 0.4228], ["Eu", "4e", 0.4594, 0.1961, 0.7324], ["P", "4e", 0.0809, 0.5022, 0.3186], ["P", "4e", 0.2302, 0.7434, 0.9686], ["O", "4e", 0.0425, 0.16, 0.5867], ["O", "4e", 0.1328, 0.1741, 0.8244], ["O", "4e", 0.1889, 0.5705, 0.4378], ["O", "4e", 0.2236, 0.0409, 0.2309], ["O", "4e", 0.2546, 0.575, 0.2606], ["O", "4e", 0.3094, 0.7381, 0.0881], ["O", "4e", 0.4459, 0.6782, 0.929]], "relaxed_in": "r²SCAN", "starting_structure": "a calculated one from the Materials Project"}, "values": {"mean_charges_e": {"Na": 0.9, "Eu": 2.25, "P": 3.87, "O": -1.56}, "charges_of_unlike_sites_e": {"O1": -1.57, "O2": -1.54, "O3": -1.61, "O4": -1.54, "O5": -1.54, "O6": -1.55, "O7": -1.55}, "mean_basin_volumes_Å3": {"Na": 8.3, "Eu": 15.2, "P": 2.8, "O": 15.6}}, "ground_state": {"method": "r²SCAN", "program": "our DFT code", "energy_above_hull_meV_per_atom": 0, "magnetic_order": "antiferromagnetic", "kind_of_order_is_decided_in_this_method": false}, "notes_on_the_results": {"notes": ["The remaining notes are on the crystal's structure and ground state.", "Its Eu has a moment of about 6 μB, which marks it as trivalent, or nearly so. The real trivalent ion has no moment in its ground state, since its orbital moment, which is left out here, cancels its spin. r²SCAN also puts its one empty majority-spin 4f level at or just above the Fermi level, which closes any real gap or makes it far too narrow.", "The magnetic order is undecided, since the lowest states are too close to rank with confidence."]}, "run_times": {"this_property": ["Our DFT code, r²SCAN single point with Bader charges (44 atoms, 72 k-points, spin-polarised): 4.5 min on 16 vCPUs (AMD EPYC)."]}}